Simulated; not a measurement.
{"step": "OCHCH2CO* + O* → OCCH2CO* + OH*", "face": "Ir(100)", "about": "Part of a network of reactions for the thermal atomic layer deposition of Ir on itself. The slab was cut from the crystal at rev-vdW-DF2's lattice (a = 3.859 Å), and is 7.7 Å thick, with its lowest 60% of atoms held. In rev-vdW-DF2 its surface energy is 22% above that of the lowest face that was tried, (111). In rev-vdW-DF2's tests of this slab with Cl, CO and an adatom, a finer k-mesh than the energies' moved an energy of adsorption by up to 0.009 eV (0.5%), a wider cell (where the site was the same) by 0.02 eV (0.9%), and more held layers by 0.06 eV (3.3%), where the percentages are of those energies' mean size. This face is as it was cut. A real clean Ir(100) takes on a denser, nearly hexagonal top layer, which many adsorbates undo, and which wasn't calculated.", "method": "Plane-wave PAW DFT in our DFT code. rev-vdW-DF2 made the structures and vibrations, from starts that learned potentials proposed, and r²SCAN+rVV10, optB88-vdW and RPBE are single points on those structures. optB88-vdW is close kin to rev-vdW-DF2, so their agreement shows little, and RPBE has no dispersion, so it binds large fragments too weakly. A star marks what is adsorbed. Each fragment is alone in its cell on a clean face, where a film that grows is crowded and rough. Energies are electronic, with no zero-point energy unless they say so. The slab is Ir80, with its lowest 48 atoms held, in a cell of 1.19 nm² by 25 Å, with a dipole correction. Its k-mesh is 2×2 shifted for structures and 3×3 shifted for energies, which are extrapolated from a Gaussian smearing of 0.2 eV. Each energy had a search for lower electronic states. rev-vdW-DF2's also tested for a magnet, and the other methods have spin only where it found one. Wavenumbers are with the slab held still, so by the reduced mass the stretch of a bond to one of its atoms is too low, by up to about half where that atom is much the lighter. Reactants and products are each at their lowest found, and apart, from runs that aren't among those timed here. Atoms count as bonded within 1.22 times the sum of their covalent radii plus 0.1 Å, and hollows of different stacking aren't told apart.", "search": "The learned potential PET-MAD began 18 scans and 40 guesses with the bonds half made, and refined the lowest, which it also tried at 24 other places. Another learned potential climbed from 32 copies of the lowest tops. DFT tried 3 of the lowest paths, and a lower one may exist. Moves between sites and conformers are taken to be faster than the step. One calculator jumped between all these structures, which is the likely cause of any warning on its trajectory's energy.", "known_errors": ["Against 15 barriers of small molecules on Ru, Rh, Ir and NiAl, derived from measurements (three are those of functionals that match molecular beams, one of them RPBE), the mean absolute error was 0.41 eV (46% of the mean size) in rev-vdW-DF2, 0.50 (55%) in r²SCAN+rVV10, 0.35 (39%) in optB88-vdW and 0.16 (18%) in RPBE. On average rev-vdW-DF2 put the 7 from the gas 0.56 eV (77%) too low, the 5 splittings on the surface 0.29 eV (31%) too low and the 3 recombinations 0.28 eV (22%) too high. In rev-vdW-DF2, 29 differences between them of over 0.2 eV (0.87 on average) were 58% off, and 86% had the right sign. So rev-vdW-DF2 missed our pass mark (0.2 eV and 25%, with differences under 50% off and 85% right in sign). RPBE met it. Trends between faces are barely tested. No measured case had a halogen, a precursor or a large ligand, or was on Mo or a silicide.", "A random 162 steps were searched again on PET-MAD alone, about three times as hard and from another seed. In rev-vdW-DF2 its top was over 0.1 eV lower (about 14% of a typical barrier) in 24, and that much higher in 11. Only 10 of the lower ones were converged saddles that lead to the products, and those were at most 0.5 eV lower.", "As a test of the program alone, VASP made r²SCAN+rVV10 single points on the same structures for 1099 steps of smaller fragments without spin. Its barriers differed from our DFT code's by a mean 0.004 eV (0.6% of their mean size), and by at most 0.03."], "outcome": "The top is a saddle that was converged on DFT's forces, with a negative curvature along its mode. DFT relaxations from its two sides gave the structures before and after it. Those could stop at 0.05 eV/Å, so either may be a shelf and no true minimum.", "top_above_the_reactants_eV": {"rev-vdW-DF2": 0.59, "r²SCAN+rVV10": 0.59, "optB88-vdW": 0.7, "RPBE": 0.79, "range": "0.20 eV, 30% of their mean size (0.11 eV without RPBE)"}, "reaction_energy_eV": {"rev-vdW-DF2": -0.55, "r²SCAN+rVV10": -0.68, "optB88-vdW": -0.52, "RPBE": -0.58, "range": "0.16 eV, 27% of their mean size (0.16 eV without RPBE)", "signs": "agree"}, "rates": {"about": "By transition-state theory, at kT/h over the highest in free energy of the top and the two sides, with no tunnelling, diffusion or count of equivalent paths. Where two fragments meet, a constant is per site, and is to be multiplied by both coverages. The adsorbate's atoms vibrate harmonically on a rigid slab, with imaginary modes and those under 50 cm⁻¹ raised to that, which understates the entropy of what is loosely bound.", "°C": [200, 300, 400], "forward": {"rev-vdW-DF2_zero_point_change_to_the_top_eV": -0.15, "rev-vdW-DF2_prefactor_over_the_top_at_300_°C_per_s": "1.9e+12", "log10_rate_constant_per_s": {"rev-vdW-DF2": [7.6, 8.5, 9.1], "r²SCAN+rVV10": [7.5, 8.4, 9.0], "optB88-vdW": [6.4, 7.4, 8.2], "RPBE": [5.5, 6.7, 7.5], "range": [2.1, 1.8, 1.6], "range_without_RPBE": [1.2, 1.1, 0.9]}}, "backward": {"rev-vdW-DF2_zero_point_change_to_the_top_eV": -0.16, "rev-vdW-DF2_prefactor_over_the_top_at_300_°C_per_s": "1.3e+12", "log10_rate_constant_per_s": {"rev-vdW-DF2": [1.7, 3.5, 4.8], "r²SCAN+rVV10": [0.3, 2.4, 3.8], "optB88-vdW": [0.8, 2.7, 4.2], "RPBE": [-0.7, 1.5, 3.1], "range": [2.4, 2.0, 1.7], "range_without_RPBE": [1.4, 1.1, 1.0]}}}, "in_rev-vdW-DF2": {"apart": {"OCHCH2CO*": "O to 1 Ir (×2); C to 1 Ir (×2)", "O*": "O to 2 Ir", "OH*": "O to 2 Ir", "OCCH2CO*": "O to 1 Ir (×2); C to 1 Ir (×2)"}, "along_the_path": {"before": {"eV_against_the_top_on_the_structures_mesh": -0.62, "parting_C6–H7_Å": 1.1, "forming_H7–O9_Å": 2.22, "bonded": "O to 2 Ir (×2); C to 2 Ir; C to 1 Ir; O to 1 Ir"}, "top": {"eV_against_the_top_on_the_structures_mesh": 0.0, "parting_C6–H7_Å": 1.36, "forming_H7–O9_Å": 1.28, "bonded": "O to 2 Ir (×2); C to 2 Ir; C to 1 Ir; O to 1 Ir"}, "after": {"eV_against_the_top_on_the_structures_mesh": -0.95, "parting_C6–H7_Å": 2.33, "forming_H7–O9_Å": 0.98, "bonded": "O to 2 Ir (×2); C to 2 Ir; C to 1 Ir; O to 1 Ir"}}, "at_the_top": {"bonds_to_the_slab_Å": {"O1–Ir(s)": [2.15, 2.21], "C2–Ir(s)": [2.07, 2.12], "C6–Ir(s)": [2.11], "O8–Ir(s)": [2.04], "O9–Ir(s)": [2.02, 2.03]}, "own_bonds_Å": {"O1–C2": 1.38, "C2–C3": 1.54, "C3–H4": 1.1, "C3–H5": 1.1, "C3–C6": 1.52, "C6–H7": 1.36, "C6–O8": 1.31}, "bader_charge_e": -1.44, "bader_charges_e": {"O1": -0.95, "C2": 0.32, "C3": 0.04, "H4": 0.06, "H5": 0.06, "C6": 0.42, "H7": 0.38, "O8": -0.96, "O9": -0.83}, "work_function_eV": {"clean": 5.81, "with_it": 5.43}, "d_band_centre_of_the_bonded_atoms_when_clean_eV": -2.02, "largest_move_of_a_slab_atom_Å": 0.11, "wavenumbers_cm-1": "1504i 163 182 251 259 322 359 364 368 389 467 510 544 590 602 810 922 939 1025 1077 1109 1182 1246 1361 1383 2943 3004", "structure_Å": "O1 0.00 0.00 1.58; C2 0.01 -1.38 1.50; C3 0.56 -2.12 2.73; H4 1.14 -1.42 3.35; H5 -0.22 -2.62 3.34; C6 1.44 -3.11 1.98; H7 2.79 -3.17 1.91; O8 1.09 -4.38 1.99; O9 3.98 -3.47 1.51; Ir(s) -1.38 0.60 0.05; Ir(s) 1.47 0.60 0.05; Ir(s) -1.30 -2.13 0.09; Ir(s) 1.41 -2.15 0.10; Ir(s) 1.36 -4.95 0.05; Ir(s) 4.15 -4.92 0.10; Ir(s) 4.16 -2.09 0.06"}}, "run_times": ["a search for a fragment's poses with the learned potential PET-MAD (88 atoms): 959 s on 16 vCPUs (Intel Xeon).", "a search for a step's saddles with the learned potential PET-MAD (89 atoms): 1,835 s on 16 vCPUs (Intel Xeon).", "rev-vdW-DF2 search for a saddle and its ends in our DFT code, with the learned potential PET-MAD choosing the steps, 2 runs (89 atoms): 727 to 969 s each on 16 vCPUs (AMD EPYC, Intel Xeon).", "rev-vdW-DF2 relaxation of a slab in our DFT code (80 atoms): 58 s on 16 vCPUs (Intel Xeon).", "rev-vdW-DF2 single point on a slab in our DFT code, with a search for lower electronic states, 3 runs (80 to 89 atoms): 29 to 641 s each on 16 vCPUs (AMD EPYC).", "r²SCAN+rVV10 single point on a slab in our DFT code, with a search for lower electronic states, 2 runs (80 to 89 atoms): 193 to 347 s each on 16 vCPUs (AMD EPYC, Intel Xeon).", "optB88-vdW single point on a slab in our DFT code, with a search for lower electronic states, 2 runs (80 to 89 atoms): 49 to 82 s each on 16 vCPUs (AMD EPYC).", "RPBE single point on a slab in our DFT code, with a search for lower electronic states, 2 runs (80 to 89 atoms): 56 to 116 s each on 16 vCPUs (AMD EPYC).", "searches for saddles and their ends with a learned potential, and not DFT (89 atoms): 8 s on one shared H100.", "rev-vdW-DF2 force constants of an adsorbate by finite differences in our DFT code, 2 runs (89 atoms): 687 to 1,036 s each on 16 vCPUs (AMD EPYC, Intel Xeon)."]}